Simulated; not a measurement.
{"formula": "Y2ScPt9", "space_group": "P4/mmm", "property": "plasma frequency and Fermi velocity", "method": {"name": "r²SCAN", "program": "The DFT code and BoltzTraP2 26.3.1", "known_error": "In our tests on 28 metals, its plasma frequencies missed the measured ones by 13% in the median and were mostly too high, most of all in the magnets Fe and FeSn, at 1.7 and 2.6 times the measured."}, "notes": ["BoltzTraP2 interpolated the bands from 4416 irreducible k-points. The sums over the Fermi surface are at 300 K, without spin–orbit coupling. The plasma frequency is Drude's, unscreened. All electrons are taken to have one mean free path λ, which isn't calculated. Correlations that make electrons heavier are left out."], "structure": {"cell": {"a": 4.059, "c": 12.168}, "sites": [["Y", "2g", 0, 0, 0.3304], ["Sc", "1a", 0, 0, 0], ["Pt", "1c", 0.5, 0.5, 0], ["Pt", "2e", 0, 0.5, 0.5], ["Pt", "2h", 0.5, 0.5, 0.3296], ["Pt", "4i", 0, 0.5, 0.1586]], "relaxed_in": "r²SCAN", "starting_structure": "a calculated one from the Alexandria database"}, "values": {"plasma_frequency_eV": 4.51, "rms_fermi_velocity_1e5_m_per_s": 4.14, "resistivity_times_mean_free_path_1e-16_ohm_m2": 11.6, "lowest_plasma_frequency_eV": 4.22, "highest_plasma_frequency_eV": 4.65, "resistivity_times_mean_free_path_along_best_axis_1e-16_ohm_m2": 11.0, "resistivity_times_mean_free_path_along_worst_axis_1e-16_ohm_m2": 13.2}, "ground_state": {"method": "r²SCAN", "program": "dft", "energy_above_hull_meV_per_atom": 5, "magnetic_order": "none"}, "notes_on_the_results": {"notes": ["The plasma frequency is 4.65 eV in the ab plane and 4.22 along c, with a root mean square of 4.51. On their own k-mesh, these sums have 0.76 states per eV and atom at the Fermi level.", "The resistivity times λ is 11.0 × 10⁻¹⁶ Ω m² in the ab plane and 13.2 along c, with a harmonic mean of 11.6."]}, "run_times": {"this_property": ["r²SCAN single point with band energies (12 atoms, 256 k-points, bands at 50 k-points): 27 s on 4 vCPUs (AMD EPYC).", "r²SCAN single point with band energies, 16 runs (12 atoms, 256 k-points): from 11 s (bands at 112 k-points) to 36 s (bands at 842 k-points) on 16 vCPUs (AMD EPYC), summing to 6.9 min.", "BoltzTraP2, band interpolation and Boltzmann transport, 5 runs (12 atoms): from 5 s (8 bands, 50 irreducible k-points) to 29 s (9 bands, 1,683 irreducible k-points) on 4 vCPUs (AMD EPYC), summing to 60 s.", "BoltzTraP2, band interpolation and Boltzmann transport (12 atoms, 9 bands, 4,416 irreducible k-points): 1.7 min on 32 vCPUs (AMD EPYC).", "Together these used 2.9 vCPU-hours."]}}